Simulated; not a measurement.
{"step": "Si2Cl6* → 2 SiCl3*", "covered_by": "CO*, 4 in the cell, or 3.4 a nm²", "face": "CoSi(100)", "about": "Part of a network of reactions for the thermal atomic layer deposition of CoSi on itself. The slab was cut from the crystal at rev-vdW-DF2's lattice (a = 4.419 Å), and is 7.5 Å thick, with its lowest 50% of atoms held and Co and Si outermost. In rev-vdW-DF2 it had the lowest surface energy, by only 1 to 3%, of 29 endings of 6 low-index faces that aren't polar, each in its smallest cell, at chemical potentials midway between those of the film's equilibria with its two neighbouring solids. In rev-vdW-DF2's tests of this slab with Cl, CO and an adatom, a finer k-mesh than the energies' moved an energy of adsorption by up to 0.008 eV (0.5%), a wider cell (where the site was the same) by 0.005 eV (0.3%), and more held layers by 0.01 eV (0.7%), where the percentages are of those energies' mean size. The clean slab has no moment in rev-vdW-DF2, but r²SCAN+rVV10 has a magnetic state that is 20 meV an atom lower, which isn't used.", "method": "Plane-wave PAW DFT in our DFT code. rev-vdW-DF2 made the structures and vibrations, from starts that learned potentials proposed, and r²SCAN+rVV10, optB88-vdW and RPBE are single points on those structures. optB88-vdW is close kin to rev-vdW-DF2, so their agreement shows little. RPBE has no dispersion, so it binds large fragments too weakly, to the slab and to each other. A star marks what is adsorbed. Energies are electronic, with no zero-point energy unless they say so. PET-MAD ran with D3 dispersion. The slab is Co48Si48, with its lowest 48 atoms held, in a cell of 1.17 nm² by 25 Å, with a dipole correction. Its k-mesh is 2×2 shifted for structures and 3×3 for energies, which are extrapolated from a Gaussian smearing of 0.2 eV. Each energy had a search for lower electronic states. rev-vdW-DF2's also tested for a magnet, and the other methods have spin only where it found one. In a bond or a structure the slab's atoms are marked (s) and the layer's (l), and z is from the slab's highest atom under the layer alone. Atoms count as bonded within 1.22 times the sum of their covalent radii plus 0.1 Å, and hollows of different stacking aren't told apart. Wavenumbers are with the slab held still, so by the reduced mass the stretch of a bond to one of its atoms is too low, by up to about half where that atom is much the lighter. The layer is held still too, so the stretch of a heavy atom's bond to one of its light atoms can be several times too low. The layer's copies are spectators, and whatever the equation names is added to them. Every structure has that same count, which stay whole on the slab but are arranged anew, and its energy is taken against the layer alone, as its own search arranged it, which needn't be the lowest way. What is added can squeeze the spectators into the rest of a small cell, which can cost more than on a wide face at this coverage. Only a metal atom that is added, bare or in a complex, may bond to spectators, and not if one of its ligands is their like. Any other bond to one counts as another species, and so as another step. Whether such a layer would form, or last at a process's temperature, isn't tested here. Each reactant and product is at its lowest found, in a cell of its own with the whole layer. But Si2Cl6* was sought by landing the free molecule, so a lower form may lie behind a barrier. A path may pass through such a form, and the values still count from the given one.", "the_layer_alone_in_rev-vdW-DF2": {"copies_by_their_bonds": {"C to 1 Co": 4}}, "search": "The learned potential PET-MAD began 18 scans and 40 guesses with the bonds half made, tried tops in 64 further arrangements of the spectators, and refined the lowest. DFT tried 1 of its lowest paths, and a lower one may exist. Moves between sites, of the spectators too, are taken to be faster than the step.", "known_errors": ["Against 15 barriers of small molecules on Ru, Rh, Ir and NiAl, derived from measurements (three are those of functionals that match molecular beams, one of them RPBE), the mean absolute error was 0.41 eV (46% of the mean size) in rev-vdW-DF2, 0.50 (55%) in r²SCAN+rVV10, 0.35 (39%) in optB88-vdW and 0.16 (18%) in RPBE. On average rev-vdW-DF2 put the 7 from the gas 0.56 eV (77%) too low, the 5 splittings on the surface 0.29 eV (31%) too low and the 3 recombinations 0.28 eV (22%) too high. In rev-vdW-DF2, 29 differences between them of over 0.2 eV (0.87 on average) were 58% off, and 86% had the right sign. So rev-vdW-DF2 missed our pass mark (0.2 eV and 25%, with differences under 50% off and 85% right in sign). RPBE met it. Trends between faces are barely tested. No measured case had a halogen, a precursor or a large ligand, or was on Mo or a silicide.", "That check is of clean faces. Among spectators only two values were checked, water's binding among O on Ru and CO's barrier to burning among O on Rh (with 0.44 of a layer, against the measured 0.5), and the mean absolute error was 0.18 eV (20% of the mean size) in rev-vdW-DF2, 0.33 (37%) in r²SCAN+rVV10, 0.18 (21%) in optB88-vdW and 0.27 (30%) in RPBE. These are too few for a pass.", "A lower arrangement may exist. A fragment that is no step's reactant has seldom had such a start.", "Of 161 random states and tops on covered faces, a search twice as long from another seed found one lower by over 0.1 eV for 29 (18%), by 1.12 eV at most, and only a higher one for 25. It found one for 1 of the 2 that had none.", "In 14 random cases with no spin in the narrower cells, VASP's r²SCAN+rVV10 gave the saddles' heights over their two ends within 0.008 eV of this program's on average (1.0% of their mean size), and 0.04 eV at worst."], "outcome": "On the lowest proposed path DFT couldn't converge this step's saddle, so the barrier is only an estimate, which may be too high or too low. The top is no stationary point: DFT relaxed it with its reacting coordinates held where PET-MAD's path was highest, and with springs on any other bond within the adsorbate that was about to part. Its distances from the slab were held too, as a first relaxation slid away from that point or was otherwise unsound. ", "top_above_the_reactants_eV": {"clean": {"rev-vdW-DF2": 0.24, "r²SCAN+rVV10": 0.35, "optB88-vdW": 0.3, "RPBE": 0.46}}, "top_above_the_free_molecule_eV": {"clean": {"rev-vdW-DF2": -1.5, "r²SCAN+rVV10": -1.51, "optB88-vdW": -1.47, "RPBE": 0.61}}, "in_rev-vdW-DF2": {"apart": {"Si2Cl6*": "Cl to 1 Co (×2); Si to 1 Co and 1 Si"}, "at_the_top": {"bonds_to_the_slab_Å": {"Cl1–Co(s)": [2.4], "Si2–Co(s)": [2.22], "Si2–Si(s)": [2.89, 2.9], "Cl7–Co(s)": [2.27]}, "own_bonds_Å": {"Cl1–Si2": 2.23, "Si2–Cl3": 2.1, "Si2–Cl4": 2.11, "Si2–Si5": 2.85, "Si5–Cl6": 2.08, "Si5–Cl7": 2.21, "Si5–Cl8": 2.16}, "bader_charge_e": -0.47, "bader_charges_e": {"Cl1": -0.59, "Si2": 1.86, "Cl3": -0.69, "Cl4": -0.7, "Si5": 1.67, "Cl6": -0.7, "Cl7": -0.63, "Cl8": -0.69}, "work_function_eV": {"the_layer_alone": 5.53, "with_it": 5.73}, "wavenumbers_cm-1": "129i 41 51 58 63 71 96 100 119 128 139 150 162 179 206 208 244 259 291 365 396 448 494 517", "to_the_nearest_spectators_Å": ["Cl3–C(l) 3.09", "Cl8–C(l) 3.15", "Cl8–C(l) 3.39"]}}, "notes": ["In RPBE the reactant lies above the free molecule at this structure, so barriers and rates from that state mean little there."], "doubts": ["The barrier to getting through the layer from the gas has no estimate here, and may be what limits this step.", "Some of these results are doubtful; see the notes after them."], "notes_on_the_results": {"doubts": ["In rev-vdW-DF2 2 of 5 starts of Si2Cl6* on the clean face didn't stay as they were. The lowest of those became SiCl2SiCl3* + Cl*, 0.03 eV above the given state, which may be short-lived."]}, "run_times": ["a search for a fragment's layers with the learned potential PET-MAD (132 atoms): 5,881 s on 16 vCPUs (AMD EPYC).", "anneals by molecular dynamics, and relaxations with a learned potential, and not DFT (104 atoms): 109 s on one shared H100.", "relaxations with a learned potential, and not DFT (104 atoms): 1 s on one shared H100.", "rev-vdW-DF2 relaxation of a slab in our DFT code, 5 runs (104 atoms): 105 to 282 s each on 16 vCPUs (AMD EPYC).", "rev-vdW-DF2 single point on a slab in our DFT code, with a search for lower electronic states, 3 runs (104 to 112 atoms): 33 to 728 s each on 16 vCPUs (AMD EPYC, Intel Xeon).", "a search for a fragment's poses with the learned potential PET-MAD (104 atoms): 1,308 s on 16 vCPUs (AMD EPYC).", "a search for a step's saddles with the learned potential PET-MAD, 2 runs (104 to 112 atoms): 968 to 3,421 s each on 16 vCPUs (AMD EPYC).", "a search for a fragment's poses among spectators with the learned potential PET-MAD (112 atoms): 1,023 s on 16 vCPUs (AMD EPYC).", "rev-vdW-DF2 search for a saddle and its ends in our DFT code, with the learned potential PET-MAD choosing the steps, 2 runs (112 atoms): 578 to 6,565 s each on 16 vCPUs (Intel Xeon).", "r²SCAN+rVV10 single point on a slab in our DFT code, with a search for lower electronic states, 2 runs (104 to 112 atoms): 232 to 323 s each on 16 vCPUs (AMD EPYC, Intel Xeon).", "optB88-vdW single point on a slab in our DFT code, with a search for lower electronic states, 2 runs (104 to 112 atoms): 71 to 113 s each on 16 vCPUs (AMD EPYC, Intel Xeon).", "RPBE single point on a slab in our DFT code, with a search for lower electronic states, 2 runs (104 to 112 atoms): 71 to 136 s each on 16 vCPUs (AMD EPYC, Intel Xeon).", "rev-vdW-DF2 relaxation of a held top in our DFT code, with the learned potential PET-MAD choosing the steps (112 atoms): 121 s on 16 vCPUs (Intel Xeon).", "rev-vdW-DF2 force constants of an adsorbate by finite differences in our DFT code, 2 runs (112 atoms): 367 to 550 s each on 16 vCPUs (AMD EPYC, Intel Xeon)."]}